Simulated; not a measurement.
{"formula": "Sc4Ga3Sn", "space_group": "Pmm2", "property": "Mössbauer parameters", "of": {"nucleus": "119Sn"}, "method": {"name": "r²SCAN", "program": "dft", "known_error": "In our tests its isomer shifts missed 27 measured ones by 0.12 mm/s on average, and its splittings were typically a quarter off, and too large for tin(II)."}, "notes": ["The parameters are for atoms at rest. Velocities are for the γ ray of 23.87 keV. The splitting has the sign of eQVzz, for the excited level's tabulated quadrupole moment Q of −132 mb (Stone, IAEA, INDC(NDS)-0833, 2021).", "The isomer shift is against CaSnO₃ or SnO₂, from the density at the nucleus by a straight line that is fitted to the measured shifts of 27 sites. How well it ranks similar crystals hasn't been tested.", "Spin–orbit coupling is left out, which can move the gradients at and beside Sn. In our tests it moved some heavy elements' by next to nothing, and Bi's in Bi₂Se₃ by over half."], "values": {"sites": {"Sn": {"isomer_shift_mm_per_s": 1.8, "quadrupole_splitting_mm_per_s": 0.74, "Vzz_1e21_V_per_m2": -8.97, "asymmetry": 0.08, "Vzz_axis": "along b"}}}, "structure": {"cell": {"a": 3.927, "b": 4.121, "c": 10.338}, "sites": [["Sc", "1a", 0, 0, 0], ["Sc", "1b", 0, 0.5, 0.4906], ["Sc", "1c", 0.5, 0, 0.7125], ["Sc", "1d", 0.5, 0.5, 0.2279], ["Ga", "1a", 0, 0, 0.2771], ["Ga", "1b", 0, 0.5, 0.7613], ["Ga", "1c", 0.5, 0, 0.4365], ["Sn", "1d", 0.5, 0.5, 0.9406]], "relaxed_in": "r²SCAN", "starting_structure": "a calculated one from the Alexandria database"}, "ground_state": {"method": "r²SCAN", "program": "dft", "energy_above_hull_meV_per_atom": 27, "magnetic_order": "none"}, "notes_on_the_results": {"notes": ["By Löwdin's projections, Sn's valence shell holds 1.31 s and 3.23 p electrons, of which the p orbital along the axis of Vzz holds 1.18 electrons, and the two across it 1.02 each on average. These counts move charge from anions to cations, so they compare only between sites with like neighbours, and to about 0.03 electron. In our tests an imbalance of under 0.2 electron followed the gradient poorly. In a few test crystals an s electron was worth about +3.6 mm/s of shift, and a p electron −0.4."]}, "run_times": {"this_property": ["r²SCAN single point with electric field gradients, 2 runs (8 atoms): 26 s (1,170 k-points) and 36 s (2,340 k-points) on 16 vCPUs (Intel Xeon).", "r²SCAN single point (8 atoms, 528 k-points): 90 s on 4 vCPUs (Intel Xeon).", "Together these used 23 vCPU-minutes."]}}